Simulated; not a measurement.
{"formula": "Ba4SbAsO", "space_group": "I4mm", "property": "Raman spectrum", "method": {"name": "harmonic modes at Γ, from force constants by displacements in r²SCAN+rVV10, and Born charges and Raman tensors by perturbation theory in r²SCAN, with Placzek's formula for a powder's areas at 532 nm and 300 K, off resonance", "program": "The DFT code, with our own scripts for the modes, their symmetries and their areas", "known_error": "In our tests on 40 insulators, half of 110 measured Raman lines were met within 1.4%, and nine in ten within 7%; the line of largest area was the one that is measured strongest in 8 of 10 crystals (whose spectra we took from memory), and no efficiency was set against a measured one."}, "notes": ["Strongest means of largest area. Widths aren't calculated, and a narrow line may stand taller.", "Only a few kinds of bond are examined in naming a mode's motion, so it may also stretch others.", "Stability away from Γ wasn't calculated.", "The values leave out spin–orbit coupling.", "The remaining notes are on the crystal's structure and ground state.", "Without spin–orbit coupling, a narrow gap in r²SCAN+rVV10 of a compound of Sb, Te, Hg or Tl can be too wide as well as too narrow.", "With spin–orbit coupling a gap in r²SCAN+rVV10 is usually too narrow, so it needn't be nearer the real one than the gap without."], "caution": "Some of these results are doubtful; see the notes after them.", "structure": {"cell": {"a": 5.152, "c": 18.189}, "sites": [["Ba", "2a", 0, 0, 0], ["Ba", "2a", 0, 0, 0.3555], ["Ba", "4b", 0, 0.5, 0.163], ["Sb", "2a", 0, 0, 0.8051], ["As", "2a", 0, 0, 0.5342], ["O", "2a", 0, 0, 0.1422]], "relaxed_in": "r²SCAN+rVV10", "starting_structure": "a calculated one from the Open Quantum Materials Database"}, "values": {"lines_allowed_by_symmetry": 12, "strongest_line_cm-1": 79, "strongest_line_percent_of_area": 39, "strongest_line_efficiency_1e-9_per_cm_per_sr": 930, "total_efficiency_1e-9_per_cm_per_sr": 2400, "lines": [{"frequency_cm-1": 44, "symmetry": "E", "area_percent_of_strongest": null, "kinetic_energy_and_motion": "Ba 88%"}, {"frequency_cm-1": 55, "symmetry": "B1", "area_percent_of_strongest": 7, "kinetic_energy_and_motion": "Ba 100%"}, {"frequency_cm-1": 56, "symmetry": "E", "area_percent_of_strongest": 33, "kinetic_energy_and_motion": "Ba 78%, Sb 18%"}, {"frequency_cm-1": 79, "symmetry": "E", "area_percent_of_strongest": 100, "kinetic_energy_and_motion": "Sb 55%, Ba 35%"}, {"frequency_cm-1": 80, "symmetry": "A1", "area_percent_of_strongest": 9, "kinetic_energy_and_motion": "Ba 91%"}, {"frequency_cm-1": 81, "symmetry": "E", "area_percent_of_strongest": 10, "kinetic_energy_and_motion": "As 70%, Ba 27%"}, {"frequency_cm-1": 106, "symmetry": "A1", "area_percent_of_strongest": 6, "kinetic_energy_and_motion": "Sb 70%, Ba 25%"}, {"frequency_cm-1": 107, "symmetry": "E", "area_percent_of_strongest": 15, "kinetic_energy_and_motion": "Ba 90%"}, {"frequency_cm-1": 121, "symmetry": "A1", "area_percent_of_strongest": 23, "kinetic_energy_and_motion": "Ba 80%"}, {"frequency_cm-1": 139, "symmetry": "A1", "area_percent_of_strongest": 14, "kinetic_energy_and_motion": "As 68%, Ba 26%"}, {"frequency_cm-1": 239, "symmetry": "E", "area_percent_of_strongest": 20, "kinetic_energy_and_motion": "O 90%; stretches Ba–O"}, {"frequency_cm-1": 258, "symmetry": "A1", "area_percent_of_strongest": 21, "kinetic_energy_and_motion": "O 93%; stretches Ba–O"}], "optical_modes_by_where_symmetry_allows_them": {"Raman": "B1", "Raman and infrared": "5A1 + 6E"}, "mean_electronic_permittivity": 7.72}, "ground_state": {"method": "r²SCAN+rVV10", "program": "dft", "energy_above_hull_meV_per_atom": 0, "magnetic_order": "none"}, "notes_on_the_results": {"notes": ["Its lines under 50 cm⁻¹ aren't counted among the strongest, in the shares or in the efficiencies. They lie close to the laser's own line, and their areas go nearly as the inverse square of an unsure frequency. As calculated, and in percent of the strongest line above 50 cm⁻¹, the area is 9 at 44 cm⁻¹.", "For the three strongest lines above 50 cm⁻¹, the sites with at least 15% of the kinetic energy are: Sb (55%) and Ba2 (25%) in the E line at 79 cm⁻¹; Ba2 (48%), Sb (18%) and Ba3 (17%) in the E line at 56 cm⁻¹; Ba1 (51%) and Ba3 (29%) in the A1 line at 121 cm⁻¹. An element's sites are numbered in the structure's order.", "With a least direct gap of only 0.92 eV in r²SCAN+rVV10, the Raman strengths are rough, and in our test a gap of 1.2 eV gave ZnO the wrong strongest line. They grow fast as a gap narrows, so any error in the gap shows in them, and a laser of 2.33 eV that is near the real gap, or above it, gives other strengths, by resonance.", "Polar modes are given at their transverse frequencies, with only the Raman area that is scattered within about 15 cm⁻¹ of those. Their longitudinal and oblique waves scatter at other frequencies, up to 288 cm⁻¹, and are left out of the lines, the total and the shares."]}, "run_times": {"this_property": ["r²SCAN+rVV10 finite-difference Γ-point phonons with their ground state (7 atoms, 100 k-points): 48 s on 16 vCPUs (AMD EPYC).", "r²SCAN DFPT permittivity and Born charges with their ground state (7 atoms, 100 k-points, 600-point k-mesh for the density and further k-points of its own for the field's response): 65 s on 16 vCPUs (AMD EPYC).", "r²SCAN DFPT Raman tensors and χ⁽²⁾ with their ground state (7 atoms, 5×5×5 k-mesh, 11×11×11 k-mesh for the density and further k-points of its own for the field's response): 6.7 min on 16 vCPUs (AMD EPYC).", "Together these used 2.3 vCPU-hours."]}}